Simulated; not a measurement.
{"step": "cyclo[CH(SiCl3)CHCHCHCH]* → (Cp)* + SiCl3*", "abbreviations": {"Cp": "cyclopentadienyl, C5H5"}, "face": "CoSi(100)", "about": "Part of a network of reactions for the thermal atomic layer deposition of CoSi on itself. The slab was cut from the crystal at rev-vdW-DF2's lattice (a = 4.419 Å), and is 7.5 Å thick, with its lowest 50% of atoms held and Co and Si outermost. In rev-vdW-DF2 it had the lowest surface energy, by only 1 to 3%, of 29 endings of 6 low-index faces that aren't polar, each in its smallest cell, at chemical potentials midway between those of the film's equilibria with its two neighbouring solids. In rev-vdW-DF2's tests of this slab with Cl, CO and an adatom, a finer k-mesh than the energies' moved an energy of adsorption by up to 0.008 eV (0.5%), a wider cell (where the site was the same) by 0.005 eV (0.3%), and more held layers by 0.01 eV (0.7%), where the percentages are of those energies' mean size. The clean slab has no moment in rev-vdW-DF2, but r²SCAN+rVV10 has a magnetic state that is 20 meV an atom lower, which isn't used.", "method": "Plane-wave PAW DFT in our DFT code. rev-vdW-DF2 made the structures and vibrations, from starts that learned potentials proposed, and r²SCAN+rVV10, optB88-vdW and RPBE are single points on those structures. optB88-vdW is close kin to rev-vdW-DF2, so their agreement shows little, and RPBE has no dispersion, so it binds large fragments too weakly. A star marks what is adsorbed. Each fragment is alone in its cell on a clean face, where a film that grows is crowded and rough. Energies are electronic, with no zero-point energy unless they say so. The slab is Co48Si48, with its lowest 48 atoms held, in a cell of 1.17 nm² by 25 Å, with a dipole correction. Its k-mesh is 2×2 shifted for structures and 3×3 for energies, which are extrapolated from a Gaussian smearing of 0.2 eV. Each energy had a search for lower electronic states. rev-vdW-DF2's also tested for a magnet, and the other methods have spin only where it found one. Wavenumbers are with the slab held still, so by the reduced mass the stretch of a bond to one of its atoms is too low, by up to about half where that atom is much the lighter. Reactants and products are each at their lowest found, and apart, from runs that aren't among those timed here. For a metal complex that any cycle doses, a whole silane, H2, O2, O3 and N2O, that is only among the forms in which it lands from the gas. Free molecules and solids were relaxed in rev-vdW-DF2 too, in cells and meshes of their own, and each method has one cutoff for them and the slab. Atoms count as bonded within 1.22 times the sum of their covalent radii plus 0.1 Å, and hollows of different stacking aren't told apart.", "search": "The learned potential PET-MAD began 18 scans and 40 guesses with the bonds half made, and refined the lowest, which it also tried at 24 other places. Another learned potential climbed from 32 copies of the lowest tops. DFT tried 4 of the lowest paths, and a lower one may exist. Moves between sites and conformers are taken to be faster than the step. One calculator jumped between all these structures, which is the likely cause of any warning on its trajectory's energy.", "known_errors": ["Against 15 barriers of small molecules on Ru, Rh, Ir and NiAl, derived from measurements (three are those of functionals that match molecular beams, one of them RPBE), the mean absolute error was 0.41 eV (46% of the mean size) in rev-vdW-DF2, 0.50 (55%) in r²SCAN+rVV10, 0.35 (39%) in optB88-vdW and 0.16 (18%) in RPBE. On average rev-vdW-DF2 put the 7 from the gas 0.56 eV (77%) too low, the 5 splittings on the surface 0.29 eV (31%) too low and the 3 recombinations 0.28 eV (22%) too high. In rev-vdW-DF2, 29 differences between them of over 0.2 eV (0.87 on average) were 58% off, and 86% had the right sign. So rev-vdW-DF2 missed our pass mark (0.2 eV and 25%, with differences under 50% off and 85% right in sign). RPBE met it. Trends between faces are barely tested. No measured case had a halogen, a precursor or a large ligand, or was on Mo or a silicide.", "A random 162 steps were searched again on PET-MAD alone, about three times as hard and from another seed. In rev-vdW-DF2 its top was over 0.1 eV lower (about 14% of a typical barrier) in 24, and that much higher in 11. Only 10 of the lower ones were converged saddles that lead to the products, and those were at most 0.5 eV lower.", "As a test of the program alone, VASP made r²SCAN+rVV10 single points on the same structures for 1099 steps of smaller fragments without spin. Its barriers differed from our DFT code's by a mean 0.004 eV (0.6% of their mean size), and by at most 0.03."], "outcome": "The top is a saddle that was converged on DFT's forces, with a negative curvature along its mode. DFT relaxations from its two sides gave the structures before and after it. Those could stop at 0.05 eV/Å, so either may be a shelf and no true minimum.", "top_above_the_reactants_eV": {"rev-vdW-DF2": 1.18, "r²SCAN+rVV10": 1.4, "optB88-vdW": 1.22, "RPBE": 1.5, "range": "0.32 eV, 24% of their mean size (0.22 eV without RPBE)"}, "top_above_the_free_molecule_eV": {"rev-vdW-DF2": -0.4, "r²SCAN+rVV10": -0.37, "optB88-vdW": -0.37, "RPBE": 1.48, "range": "1.88 eV, 287% of their mean size (0.03 eV without RPBE)", "signs": "differ, but only by RPBE's"}, "reaction_energy_eV": {"rev-vdW-DF2": -0.92, "r²SCAN+rVV10": -0.89, "optB88-vdW": -0.9, "RPBE": -0.8, "range": "0.12 eV, 14% of their mean size (0.03 eV without RPBE)", "signs": "agree"}, "rates": {"about": "By transition-state theory, at kT/h over the highest in free energy of the top and the two sides, with no tunnelling, diffusion or count of equivalent paths. Where two fragments meet, a constant is per site, and is to be multiplied by both coverages. The adsorbate's atoms vibrate harmonically on a rigid slab, with imaginary modes and those under 50 cm⁻¹ raised to that, which understates the entropy of what is loosely bound.", "°C": [200, 300, 400], "forward": {"rev-vdW-DF2_zero_point_change_to_the_top_eV": -0.05, "rev-vdW-DF2_prefactor_over_the_top_at_300_°C_per_s": "4.2e+12", "log10_rate_constant_per_s": {"rev-vdW-DF2": [0.5, 2.7, 4.2], "r²SCAN+rVV10": [-1.8, 0.7, 2.6], "optB88-vdW": [0.1, 2.3, 3.9], "RPBE": [-2.9, -0.2, 1.8], "range": [3.4, 2.9, 2.4], "range_without_RPBE": [2.3, 2.0, 1.6]}}, "backward": {"rev-vdW-DF2_zero_point_change_to_the_top_eV": -0.02, "rev-vdW-DF2_prefactor_over_the_top_at_300_°C_per_s": "3.1e+12", "log10_rate_constant_per_s": {"rev-vdW-DF2": [-9.7, -5.8, -3.1], "r²SCAN+rVV10": [-11.7, -7.5, -4.5], "optB88-vdW": [-9.8, -5.9, -3.2], "RPBE": [-11.9, -7.6, -4.6], "range": [2.2, 1.8, 1.5], "range_without_RPBE": [2.0, 1.7, 1.4]}}, "from_the_gas": {"about": "Of an ideal gas that is trapped at every collision, and then either leaves or takes this step, on 15 sites a nm².", "collisions_per_site_and_s_at_10_Pa": [5700.0, 5200.0, 4800.0], "log10_chance_per_collision": {"rev-vdW-DF2": [-1.9, -2.5, -2.9], "r²SCAN+rVV10": [-2.2, -2.8, -3.2], "optB88-vdW": [-2.2, -2.8, -3.2], "RPBE": [-21.9, -19.0, -17.0], "range": [20.0, 16.5, 14.1], "range_without_RPBE": [0.3, 0.3, 0.3]}}}, "in_rev-vdW-DF2": {"apart": {"cyclo[CH(SiCl3)CHCHCHCH]*": "Cl to 1 Co; C to 1 Co; C to 1 Co and 1 Si", "(Cp)*": "C to 1 Si; C to 1 Co (×2)", "SiCl3*": "Cl to 1 Co; Si to 1 Co"}, "along_the_path": {"before": {"eV_against_the_top_on_the_structures_mesh": -1.14, "parting_Si2–C5_Å": 1.85, "bonded": "Cl to 1 Co; C to 1 Co (×3); C to 1 Si"}, "top": {"eV_against_the_top_on_the_structures_mesh": 0.0, "parting_Si2–C5_Å": 2.62, "bonded": "Cl to 1 Co; C to 1 Co (×3); C to 1 Si"}, "after": {"eV_against_the_top_on_the_structures_mesh": -0.99, "parting_Si2–C5_Å": 3.57, "bonded": "Cl to 1 Co; Si to 1 Si; C to 1 Co (×4); C to 1 Si"}}, "at_the_top": {"bonds_to_the_slab_Å": {"Cl3–Co(s)": [2.33], "C7–Co(s)": [2.17], "C9–Co(s)": [2.05], "C11–Co(s)": [2.14], "C13–Si(s)": [1.94]}, "own_bonds_Å": {"Cl1–Si2": 2.19, "Si2–Cl3": 2.3, "Si2–Cl4": 2.11, "C5–C7": 1.42, "C7–C9": 1.43, "C9–C11": 1.43, "C5–C13": 1.52, "C11–C13": 1.5}, "bader_charge_e": -1.14, "bader_charges_e": {"Cl1": -0.71, "Si2": 1.59, "Cl3": -0.64, "Cl4": -0.71, "C5": -0.12, "C7": -0.09, "C9": -0.1, "C11": -0.14, "C13": -0.54}, "work_function_eV": {"clean": 4.79, "with_it": 5.04}, "d_band_centre_of_the_bonded_atoms_when_clean_eV": -1.05, "largest_move_of_a_slab_atom_Å": 0.39, "wavenumbers_cm-1": "152i 32 44 59 74 89 117 144 159 170 218 220 230 291 316 340 368 456 553 620 751 782 836 858 866 905 915 958 992 1036 1047 1061 1187 1233 1320 1363 1370 2918 3035 3076 3108 3120", "structure_Å": "Cl1 0.00 0.00 2.79; Si2 -1.66 -1.13 3.68; Cl3 -1.56 -2.98 2.31; Cl4 -0.73 -2.03 5.35; C5 -3.50 -0.31 2.00; H6 -2.50 -0.29 1.59; C7 -4.27 0.88 2.17; H8 -3.85 1.87 2.31; C9 -5.65 0.53 2.27; H10 -6.44 1.18 2.64; C11 -5.76 -0.85 1.93; H12 -6.69 -1.41 2.03; C13 -4.42 -1.51 1.90; H14 -4.26 -2.32 2.64; Co(s) -1.90 -2.95 0.01; Co(s) -5.21 0.40 0.28; Si(s) -4.07 -2.06 0.08"}}, "notes": ["cyclo[CH(SiCl3)CHCHCHCH]* is taken as it lands from the gas, with no full bond from its Si to the slab. A form with one may be much lower, and may be the one in which it lands on another face."], "run_times": ["a search for a fragment's poses with the learned potential PET-MAD (110 atoms): 1,324 s on 16 vCPUs (AMD EPYC).", "a search for a step's saddles with the learned potential PET-MAD (110 atoms): 2,350 s on 16 vCPUs (AMD EPYC).", "rev-vdW-DF2 search for a saddle and its ends in our DFT code, with the learned potential PET-MAD choosing the steps, 2 runs (110 atoms): 844 to 1,819 s each on 16 vCPUs (AMD EPYC).", "rev-vdW-DF2 relaxation of a slab in our DFT code (96 atoms): 26 s on 16 vCPUs (AMD EPYC).", "rev-vdW-DF2 single point on a slab in our DFT code, with a search for lower electronic states, 3 runs (96 to 110 atoms): 18 to 609 s each on 16 vCPUs (AMD EPYC).", "r²SCAN+rVV10 single point on a slab in our DFT code, with a search for lower electronic states, 2 runs (96 to 110 atoms): 173 to 260 s each on 16 vCPUs (AMD EPYC).", "optB88-vdW single point on a slab in our DFT code, with a search for lower electronic states, 2 runs (96 to 110 atoms): 42 to 74 s each on 16 vCPUs (AMD EPYC).", "RPBE single point on a slab in our DFT code, with a search for lower electronic states, 2 runs (96 to 110 atoms): 36 to 84 s each on 16 vCPUs (AMD EPYC).", "searches for saddles and their ends with a learned potential, and not DFT (110 atoms): 10 s on one shared H100.", "rev-vdW-DF2 force constants of an adsorbate by finite differences in our DFT code, 3 runs (110 atoms): 649 to 862 s each on 16 vCPUs (AMD EPYC)."]}